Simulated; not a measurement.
{"formula": "RbCdF3", "space_group": "Pm-3m", "property": "lattice thermal conductivity", "of": {"temperature_K": 300}, "method": {"name": "harmonic phonons by finite displacements in r²SCAN", "program": "Our DFT code for the forces and phonopy 4.13 for the interpolation, with our own scripts for the force constants and sums", "known_error": "In our tests of r²SCAN, 11 of 136 crystals with a measured structure had an imaginary mode, and in 7 crystals whose lowest mode was at 20i to 73i cm⁻¹, VASP's lay within 9 cm⁻¹ of it."}, "notes": ["The remaining notes are on the crystal's structure and ground state.", "The gap of a halide in r²SCAN is typically 25 to 35% too narrow, by our tests."], "caution": "Some of these results are doubtful; see the notes after them.", "structure": {"cell": {"a": 4.415}, "sites": [["Rb", "1a", 0, 0, 0], ["Cd", "1b", 0.5, 0.5, 0.5], ["F", "3c", 0, 0.5, 0.5]], "relaxed_in": "r²SCAN", "starting_structure": "a calculated one from the Materials Project"}, "values": {"conductivity_W_per_m_K": null}, "ground_state": {"method": "r²SCAN", "program": "our DFT code", "energy_above_hull_meV_per_atom": 0, "magnetic_order": "none"}, "notes_on_the_results": {"notes": ["No conductivity was calculated, since the Boltzmann equation needs every phonon to be real.", "There are imaginary modes at 4 of the 14 wavevectors that were calculated. The lowest calculated mode is 47i cm⁻¹ at R. It has 100% of its kinetic energy on F. F moves furthest. So the crystal would distort at 0 K, unless zero-point motion prevents it. Heat can make such a structure stable, which harmonic phonons can't show."]}, "run_times": {"this_property": ["Our DFT code, r²SCAN single point, 25 runs: from 6 s (5 atoms, 128 k-points) to 30 s (20 atoms, 32 k-points) on 4 vCPUs (AMD EPYC), summing to 8.9 min.", "Our DFT code, r²SCAN single point, 14 runs (40 atoms, 16 k-points): 12 to 17 s each on 16 vCPUs (AMD EPYC), summing to 3.6 min.", "Our DFT code, r²SCAN DFPT permittivity and Born charges with their ground state (5 atoms, 5×5×5 k-mesh, further k-points of its own for the field's response): 12 s on 4 vCPUs (AMD EPYC).", "phonopy, phonon spectrum and thermal properties from given force constants (5 atoms): 2 s on 4 vCPUs (AMD EPYC).", "phonopy, phonon density of states from given force constants (5 atoms): 6 s on 4 vCPUs (AMD EPYC).", "Together these used 95 vCPU-minutes."]}}